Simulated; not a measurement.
{"formula": "Ba3BiO6", "space_group": "P2_1/c", "property": "surface energy and work function", "of": {"face": "(0 1 0)", "termination": "O, with O at 0.37 Å and BaO at 1.23 Å beneath it as cut"}, "method": {"name": "r²SCAN on a slab", "program": "dft", "known_error": "In our r²SCAN tests on four faces of Fe and Ni, work functions were 0.25 to 1.0 eV too low, and Fe's mean surface energy matched measurement; other magnets' are untested."}, "notes": ["The slab was started in the crystal's magnetic order, and no other was tried at the face.", "The surface stress is rough: in our test on one face of a metal, it went from 0.8 to 1.9 N/m with the mesh and the thickness.", "The cut parts a slightly buckled plane of atoms, and a face that ends in the whole plane can have very different values.", "The cut breaks 14.2 Ba–O (2.57 to 3.06 Å) and 3.5 Bi–O (2.12 Å) bonds per nm², for the two new faces together.", "The slab is bare and stoichiometric. A learned potential (PET-OMat) chose its cut and starting positions, from which r²SCAN relaxed it, with its middle held. A reconstruction may have been missed, and no other thickness was tried.", "The values leave out spin–orbit coupling.", "The remaining notes are on the crystal's structure and ground state.", "r²SCAN can give a metal moments that are too large, or that the real one lacks, and can choose the wrong order."], "caution": "Some of these results are doubtful; see the notes after them.", "structure": {"cell": {"a": 6.299, "b": 6.513, "c": 10.95, "beta": 125.03}, "sites": [["Ba", "2a", 0, 0, 0], ["Ba", "4e", 0.2613, 0.044, 0.7459], ["Bi", "2d", 0.5, 0, 0.5], ["O", "4e", 0.1753, 0.053, 0.2792], ["O", "4e", 0.2745, 0.6803, 0.0434], ["O", "4e", 0.3908, 0.2374, 0.0664]], "relaxed_in": "r²SCAN", "starting_structure": "a calculated one from the Alexandria database", "slab": {"atoms": 40, "thickness_A": 13.0, "surface_cell": {"a": 6.3, "b": 8.97, "gamma": 90.1}}}, "values": {"surface_energy_J_per_m2": 0.54, "work_function_eV": 5.33, "tensile_surface_stress_averaged_over_directions_N_per_m": 0.1, "outer_atoms_move_out_from_slab_middle_A": {"O": -0.53}}, "ground_state": {"method": "r²SCAN", "program": "dft", "energy_above_hull_meV_per_atom": 70, "magnetic_order": "ferromagnetic", "kind_of_order_is_decided_in_this_method": false}, "notes_on_the_results": {"notes": ["Relaxing moves O atoms by up to 1.0 Å, so the values are of a face that has rearranged, and may no longer end as it was cut.", "Another cut of this face, which the learned potential puts about as low or lower, wasn't calculated to the end or failed a check.", "The remaining notes are on the crystal's structure and ground state.", "The magnetic order is undecided, since the lowest states are too close to rank with confidence.", "The crystal's carriers and moments are those of holes in its anions' p bands. A functional without exact exchange spreads such holes too far, and so can a hybrid on the same symmetric structure. A real crystal would probably trap them, on single anions or in bonds between two, and not be a magnetic metal."]}, "run_times": {"this_property": ["The learned potential PET-OMat, first guess at the structure, which DFT may not use (20 atoms): 14 s on 4 vCPUs (AMD EPYC).", "The learned potential PET-OMat, screening and relaxations of candidate slabs, 3 runs (at most 96 atoms): from 91 s (1 face) to 12 min (14 faces) on 16 vCPUs (AMD EPYC), summing to 16 min.", "r²SCAN relaxation in a fixed cell, 3 runs (40 atoms, 30 k-points, spin-polarised, cell with vacuum): from 3.5 min (7 steps) to 6.9 min (11 steps) on 16 vCPUs, summing to 14 min.", "r²SCAN relaxation in a fixed cell (40 atoms, 36 k-points, spin-polarised, cell with vacuum, 8 steps): 13 s on one H100 GPU.", "r²SCAN single point, 6 runs (spin-polarised): from 79 s (20 atoms, 693 k-points) to 5.6 min (40 atoms, 63 k-points, cell with vacuum) on 16 vCPUs, summing to 20 min.", "r²SCAN single point (20 atoms, 648 k-points, spin-polarised): 5 s on one H100 GPU.", "r²SCAN single point with band energies (40 atoms, 63 k-points, bands at 16 k-points, spin-polarised, cell with vacuum): 6.0 min on 16 vCPUs (Intel Xeon).", "Together these used 15 vCPU-hours and 18 s of an H100.", "These runs were for 4 cuts of its faces together."]}}